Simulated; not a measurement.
{"property": "core-level binding energies and their shifts (XPS)", "surface": "bare monoclinic HfO₂(-111)", "species": "CCTBA (dicobalt hexacarbonyl tert-butylacetylene), after a reaction on the surface. 3 of its O are each bonded to 1 Hf of the surface; 1 of its Co is bonded to 1 O of the surface. It has rearranged. Within the adsorbate 1 Co–C bond opened and 1 C–C and 2 Co–C bonds formed.", "structure_from": "r²SCAN+rVV10 in our DFT code relaxed it, after a search with a learned potential. That search was for the whole adsorbate and met this product on the way, so other products may lie lower, and the barrier to it wasn't calculated. In that functional it lies at -2.33 eV from the clean slab and the free adsorbate.", "series": ["Core levels of the products of the adsorption of CCTBA on bare oxides, changing the oxide", "Core levels of the products of the adsorption of CCTBA on monoclinic HfO₂(-111), changing how the surface is ended"], "slab": "The slab was cut from the bulk crystal, with 3 trilayers, of which the lowest is held. Its back is bare and relaxed. Here its cell has 78 O, 36 Hf, 12 C, 2 Co and 10 H in all, on 1.31 nm², which makes 0.76 of the added species per nm².", "definition": "A binding energy is the energy that takes one electron out of that atom's core shell, with the other electrons relaxed and the nuclei held, as in the main line of an X-ray photoelectron spectrum (XPS). It counts from the clean face's vacuum level, with the substrate's own lines held where they are on the clean face, as spectra are aligned in practice. A measured spectrum counts from the sample's Fermi level, and so lies several eV lower, so it's the distances between the lines here, the substrate's included, that compare with one. A shift is this line less the other, so that a positive one is a higher binding energy. Its initial-state part is the change in the depth of the shell's Kohn–Sham level without a hole, and its final-state part is the rest, which is negative where the hole is better screened. Satellites, multiplets and vibrations are left out.", "method": "Plane-wave PAW DFT in VASP 6.6.1, in r²SCAN, HSE06 and PBEsol, all on that one structure, with a cutoff of 450 eV, real-space projectors, Gaussian smearing of 0.05 eV, the Γ point, and the Coulomb kernel cut off across the vacuum. The PAW files are O, Hf_sv_GW, C, Co and H. Each energy is the difference of two self-consistent total energies, with and without the hole (ΔSCF). The hole is spherical and has no spin, and the rest of the core is frozen. The runs have no spin. The electron leaves the slab. Our own classical correction turns the thin slab, with a hole in every cell, into a thick solid with one hole. It treats the hole as a charge in a layered dielectric (after Komsa and Pasquarello, Phys. Rev. Lett. 110, 095505, 2013), whose permittivity is the slab's own answer to a field in r²SCAN. With a hole the bands' fillings are held, with few or no empty bands, so VASP's warnings of too few bands and of their order are expected. The energy is minimised until a step gains under 3 meV, or for at most 16 steps (twice, if those still gain over 30), in PBEsol from the ground state's orbitals, and then in each other functional from the last one's. That aims at the state which grows out of the ground state, though where the hole pulls an empty level down, electrons can drift into it. Charges are Bader's, from critic2, and count the hole's own. They're only a rough guide to a shift, since a hole makes its atom's basin swell, and the border between two atoms of one element moves easily. So a species' gain of Bader electrons overstates what the hole draws from the slab, most of all where its atom is bonded to the surface. A bond here is a distance within about 0.4 Å of the sum of two covalent radii.", "scale": "The calculation gives only differences, so each functional is made to match one measured line of each element, which no shift depends on: Co 2p3/2 at 778.06 eV from the Fermi level in CoTe₂ (as given by Shelke et al., 2025), with HSE06 made to match r²SCAN on CoCp(CO)2 gas instead; O 1s at 539.9 eV in H2O gas (as given by Ozaki et al., 2016); C 1s at 290.84 eV in CH4 gas (as given by Wang and Chong, 2025); Hf 4f7/2 at 14.2 eV from the Fermi level in hafnium (as given by the X-Ray Data Booklet), with HSE06 made to match r²SCAN on HfCl4 gas instead. ", "known_errors": "Our lab check was on OH, water and small molecules on oxides, half of them on TiO₂. r²SCAN missed 14 measured shifts between two lines of one element in one sample by 0.30 eV on average, or 11% of their mean size (HSE06 by 0.31 eV and PBEsol by 0.29 eV), and by 1.1 at most, and had the right sign in 14 of the 14 of 0.2 eV or more. It missed 4 distances between lines of unlike elements by 0.34 eV on average, or 0.16% (HSE06 by 0.26 eV and PBEsol by 0.53 eV), and by 0.5 at most. That met our own marks. It had no case like this one, with such a species on this sort of substrate, so these values' errors may be larger. A transition metal's own line in a compound is less sure: r²SCAN missed 6 measured shifts of Ti, Cr, Fe and Co between gases by 0.45 eV on average, or 18% (HSE06 by 0.30 eV). The scale of Co and Hf is set in a metallic crystal, and carries over to other materials less well. On such scales r²SCAN's binding energies of gases were off from measurements by -0.1 to +0.1 eV for Sn, -1.2 to -0.3 eV for Ti, -1.1 to -0.3 eV for Cr, +0.3 to +0.4 eV for Fe and +0.2 to +0.9 eV for Co (at most 0.3%), and no other element was tested. A distance between such a line and another element's has that error too, and shifts between like compounds should be surer. On the molecules by which we chose the PAW files, r²SCAN's shifts differed on average from those of all-electron PySCF, whose whole core relaxes, by 0.04 eV for Co (5%; 2 molecules; 0.17 eV in the final-state part alone), 0.03 eV for O (2%; 8 molecules; 0.05 eV in the final-state part alone), 0.05 eV for C (1%; 10 molecules; 0.03 eV in the final-state part alone) and 0.04 eV for Hf (2%; 3 molecules; 0.25 eV in the final-state part alone). In tests on a few insulators and semiconductors, a line moved by 0.03 eV on average and 0.16 at most with the holes twice as far apart, at the same coverage (21 holes, in PBEsol); by 0.03 eV on average and 0.10 at most with a thicker slab (9 holes, in PBEsol); by 0.01 eV on average and 0.08 at most with a finer k-mesh (15 holes, in PBEsol); by 0.03 eV on average and 0.13 at most with a cutoff of 600 eV and exact projectors (9 holes, in r²SCAN). Between our thin slabs of one compound, the distance of the substrate's own lines from each other varies by up to about 0.4 eV (0.7 in SrTiO₃). No shift of a surface species from a free molecule was checked against measurements, and such a one also has the error of the face's vacuum level. The lines are for this coverage, and include the field of the species in the other cells. In three PBEsol tests outside metals, a quarter of the coverage moved a line by 0.14 to 0.37 eV, or 14 to 27% of the species' change to the vacuum level. A line also depends on its structure: bonds 0.02 Å shorter moved one molecule's Hf 4f by 0.22 eV.", "not_calculated": "The lines of 3 further sorts of atom in or beside the species.", "substrate": {"about": "Its own lines are of a hole on one atom near the clean slab's middle, which is only 4 Å under its outermost atoms, moved by their initial-state shifts to the mean of that element's atoms there.", "binding_energy_eV": {"Hf 4f7/2": {"r²SCAN": 21.57, "HSE06": 21.54, "PBEsol": 21.24}, "O 1s": {"r²SCAN": 535.48, "HSE06": 535.48, "PBEsol": 535.65}}, "standard_deviation_of_those_atoms'_levels_in_r²SCAN_eV": {"Hf": 0.1, "O": 0.33}, "electronic_permittivity_in_the_slab's_middle_in_r²SCAN": 4.5, "change_of_the_vacuum_level_from_the_clean_face's_in_r²SCAN_eV": -0.9}, "lines": [{"line": "Co 2p3/2", "atom": "Co1", "which_is": "Co in C12H10Co2O6, bonded to 5 C and Co, and to O of the surface", "atoms_like_it_with_itself": 1, "bond_lengths_ang": {"C": [1.75, 1.81, 1.96, 2.0, 2.24], "Co": [2.44], "surface O": [1.99]}, "height_over_the_clean_face's_outermost_heavy_atom_ang": 2.0, "binding_energy_eV": {"r²SCAN": 786.75, "HSE06": 786.96, "PBEsol": 786.56}, "shifts": [{"from": "free CCTBA's Co bonded to 5 C and Co", "eV": {"r²SCAN": -0.12, "HSE06": 0.31, "PBEsol": -0.3}, "initial-state_part_in_r²SCAN_eV": 0.73, "final-state_part_in_r²SCAN_eV": -0.85}], "in_r²SCAN": {"bader_charge_without_and_with_the_hole_e": [0.81, 0.62], "species'_gain_of_bader_electrons_with_the_hole": 0.22, "correction_for_the_hole's_images_already_included_eV": 2.8}}, {"line": "O 1s", "atom": "O2", "which_is": "O in C12H10Co2O6, bonded to C, and to Hf of the surface", "atoms_like_it_with_itself": 1, "bond_lengths_ang": {"C": [1.25], "surface Hf": [2.14]}, "height_over_the_clean_face's_outermost_heavy_atom_ang": 0.8, "binding_energy_eV": {"r²SCAN": 537.15, "HSE06": 536.94, "PBEsol": 537.24}, "shifts": [{"from": "the substrate's own line", "eV": {"r²SCAN": 1.66, "HSE06": 1.46, "PBEsol": 1.59}, "initial-state_part_in_r²SCAN_eV": 1.36, "final-state_part_in_r²SCAN_eV": 0.3}, {"from": "free CCTBA's O bonded to C", "eV": {"r²SCAN": -2.37, "HSE06": -2.57, "PBEsol": -2.3}, "initial-state_part_in_r²SCAN_eV": -0.95, "final-state_part_in_r²SCAN_eV": -1.42}], "in_r²SCAN": {"bader_charge_without_and_with_the_hole_e": [-1.25, -0.77], "species'_gain_of_bader_electrons_with_the_hole": 0.17, "correction_for_the_hole's_images_already_included_eV": 2.73}}, {"line": "O 1s", "atom": "O3", "which_is": "O in C12H10Co2O6, bonded to C, and to Hf of the surface", "atoms_like_it_with_itself": 2, "bond_lengths_ang": {"C": [1.17], "surface Hf": [2.55]}, "height_over_the_clean_face's_outermost_heavy_atom_ang": 1.5, "binding_energy_eV": {"r²SCAN": 538.88, "HSE06": 538.84, "PBEsol": 538.87}, "shifts": [{"from": "the substrate's own line", "eV": {"r²SCAN": 3.4, "HSE06": 3.35, "PBEsol": 3.22}, "initial-state_part_in_r²SCAN_eV": 2.98, "final-state_part_in_r²SCAN_eV": 0.42}, {"from": "free CCTBA's O bonded to C", "eV": {"r²SCAN": -0.64, "HSE06": -0.67, "PBEsol": -0.68}, "initial-state_part_in_r²SCAN_eV": 0.66, "final-state_part_in_r²SCAN_eV": -1.3}], "in_r²SCAN": {"bader_charge_without_and_with_the_hole_e": [-1.19, -0.74], "species'_gain_of_bader_electrons_with_the_hole": 0.15, "range_of_the_like_atoms'_initial-state_shifts_from_this_one_eV": [0.0, 0.4], "correction_for_the_hole's_images_already_included_eV": 2.78}}, {"line": "C 1s", "atom": "C4", "which_is": "C in C12H10Co2O6, bonded to O, C and 2 Co", "atoms_like_it_with_itself": 1, "bond_lengths_ang": {"O": [1.25], "C": [1.44], "Co": [2.0, 2.19]}, "height_over_the_clean_face's_outermost_heavy_atom_ang": 1.8, "binding_energy_eV": {"r²SCAN": 291.85, "HSE06": 291.95, "PBEsol": 291.94}, "shifts": [{"from": "free CCTBA's C bonded to O and Co (the mean of 6 such atoms, at 293.23 eV in r²SCAN, which lie from 293.15 to 293.38)", "eV": {"r²SCAN": -1.38, "HSE06": -1.63, "PBEsol": -1.3}, "initial-state_part_in_r²SCAN_eV": 0.35, "final-state_part_in_r²SCAN_eV": -1.73}], "in_r²SCAN": {"bader_charge_without_and_with_the_hole_e": [0.65, -0.23], "species'_gain_of_bader_electrons_with_the_hole": 0.19, "correction_for_the_hole's_images_already_included_eV": 2.8}}, {"line": "Co 2p3/2", "atom": "Co5", "which_is": "Co in C12H10Co2O6, bonded to 6 C and Co", "atoms_like_it_with_itself": 1, "bond_lengths_ang": {"C": [1.74, 1.75, 1.77, 1.96, 2.11, 2.19], "Co": [2.44]}, "height_over_the_clean_face's_outermost_heavy_atom_ang": 3.0, "binding_energy_eV": {"r²SCAN": 786.67, "HSE06": 786.56, "PBEsol": 786.6}, "shifts": [{"from": "free CCTBA's Co bonded to 5 C and Co", "eV": {"r²SCAN": -0.19, "HSE06": -0.1, "PBEsol": -0.26}, "initial-state_part_in_r²SCAN_eV": 0.82, "final-state_part_in_r²SCAN_eV": -1.01}], "in_r²SCAN": {"bader_charge_without_and_with_the_hole_e": [0.57, 0.42], "species'_gain_of_bader_electrons_with_the_hole": 0.17, "correction_for_the_hole's_images_already_included_eV": 2.82}}, {"line": "O 1s", "atom": "O6", "which_is": "O in C12H10Co2O6, bonded to C", "atoms_like_it_with_itself": 3, "bond_lengths_ang": {"C": [1.14]}, "height_over_the_clean_face's_outermost_heavy_atom_ang": 2.3, "doubt": "Its energy was slow to settle, probably as electrons drifted into a level that the hole pulls down. So every functional's value may include some or all of that transfer, and a measured line may be split, or lie higher. ", "binding_energy_eV": {"r²SCAN": 539.43, "HSE06": 539.64, "PBEsol": 539.3}, "shifts": [{"from": "the substrate's own line", "eV": {"r²SCAN": 3.94, "HSE06": 4.16, "PBEsol": 3.65}, "initial-state_part_in_r²SCAN_eV": 3.2, "final-state_part_in_r²SCAN_eV": 0.74}, {"from": "free CCTBA's O bonded to C", "eV": {"r²SCAN": -0.09, "HSE06": 0.13, "PBEsol": -0.24}, "initial-state_part_in_r²SCAN_eV": 0.89, "final-state_part_in_r²SCAN_eV": -0.98}], "in_r²SCAN": {"bader_charge_without_and_with_the_hole_e": [-1.15, -0.69], "species'_gain_of_bader_electrons_with_the_hole": 0.2, "range_of_the_like_atoms'_initial-state_shifts_from_this_one_eV": [-0.03, 0.31], "correction_for_the_hole's_images_already_included_eV": 2.78}}, {"line": "C 1s", "atom": "C7", "which_is": "C in C12H10Co2O6, bonded to O and Co", "atoms_like_it_with_itself": 4, "bond_lengths_ang": {"O": [1.14], "Co": [1.81]}, "height_over_the_clean_face's_outermost_heavy_atom_ang": 2.3, "doubt": "Its energy was slow to settle, probably as electrons drifted into a level that the hole pulls down. So every functional's value may include some or all of that transfer, and a measured line may be split, or lie higher. ", "binding_energy_eV": {"r²SCAN": 293.33, "HSE06": 294.04, "PBEsol": 293.19}, "shifts": [{"from": "free CCTBA's C bonded to O and Co (the mean of 6 such atoms, at 293.23 eV in r²SCAN, which lie from 293.15 to 293.38)", "eV": {"r²SCAN": 0.1, "HSE06": 0.45, "PBEsol": -0.06}, "initial-state_part_in_r²SCAN_eV": 0.99, "final-state_part_in_r²SCAN_eV": -0.89}], "in_r²SCAN": {"bader_charge_without_and_with_the_hole_e": [1.07, 0.52], "species'_gain_of_bader_electrons_with_the_hole": 0.19, "range_of_the_like_atoms'_initial-state_shifts_from_this_one_eV": [-0.12, 0.1], "correction_for_the_hole's_images_already_included_eV": 2.79}}, {"line": "C 1s", "atom": "C8", "which_is": "C in C12H10Co2O6, bonded to O and 2 Co", "atoms_like_it_with_itself": 1, "bond_lengths_ang": {"O": [1.17], "Co": [1.74, 2.24]}, "height_over_the_clean_face's_outermost_heavy_atom_ang": 2.1, "doubt": "Its energy was slow to settle, probably as electrons drifted into a level that the hole pulls down. So every functional's value may include some or all of that transfer, and a measured line may be split, or lie higher. ", "binding_energy_eV": {"r²SCAN": 292.87, "HSE06": 293.23, "PBEsol": 292.88}, "shifts": [{"from": "free CCTBA's C bonded to O and Co (the mean of 6 such atoms, at 293.23 eV in r²SCAN, which lie from 293.15 to 293.38)", "eV": {"r²SCAN": -0.36, "HSE06": -0.36, "PBEsol": -0.36}, "initial-state_part_in_r²SCAN_eV": 1.17, "final-state_part_in_r²SCAN_eV": -1.53}], "in_r²SCAN": {"bader_charge_without_and_with_the_hole_e": [0.87, 0.24], "species'_gain_of_bader_electrons_with_the_hole": 0.19, "correction_for_the_hole's_images_already_included_eV": 2.79}}, {"line": "C 1s", "atom": "C9", "which_is": "C in C12H10Co2O6, bonded to 3 C and Co", "atoms_like_it_with_itself": 1, "bond_lengths_ang": {"C": [1.42, 1.44, 1.51], "Co": [2.11]}, "height_over_the_clean_face's_outermost_heavy_atom_ang": 3.2, "binding_energy_eV": {"r²SCAN": 290.42, "HSE06": 290.46, "PBEsol": 290.54}, "shifts": [{"from": "free CCTBA's C bonded to 2 C and 2 Co", "eV": {"r²SCAN": 0.1, "HSE06": 0.18, "PBEsol": -0.02}, "initial-state_part_in_r²SCAN_eV": 0.68, "final-state_part_in_r²SCAN_eV": -0.58}], "in_r²SCAN": {"bader_charge_without_and_with_the_hole_e": [-0.11, -1.17], "species'_gain_of_bader_electrons_with_the_hole": 0.17, "correction_for_the_hole's_images_already_included_eV": 2.86}}, {"line": "Hf 4f7/2", "atom": "Hf10", "which_is": "surface Hf bonded to 6 O, and to O of the species", "atoms_like_it_with_itself": 3, "bond_lengths_ang": {"O": [2.0, 2.06, 2.09, 2.16, 2.22, 2.28], "species O": [2.55]}, "height_over_the_clean_face's_outermost_heavy_atom_ang": -0.9, "doubt": "Its energy was slow to settle, probably as electrons drifted into a level that the hole pulls down. So every functional's value may include some or all of that transfer, and a measured line may be split, or lie higher. ", "binding_energy_eV": {"r²SCAN": 21.69, "HSE06": 21.69, "PBEsol": 21.34}, "shifts": [{"from": "the substrate's own line", "eV": {"r²SCAN": 0.12, "HSE06": 0.15, "PBEsol": 0.1}, "initial-state_part_in_r²SCAN_eV": 0.1, "final-state_part_in_r²SCAN_eV": 0.02}], "in_r²SCAN": {"bader_charge_without_and_with_the_hole_e": [2.65, 2.78], "range_of_the_like_atoms'_initial-state_shifts_from_this_one_eV": [-0.11, 0.06], "correction_for_the_hole's_images_already_included_eV": 2.5}}, {"line": "O 1s", "atom": "O11", "which_is": "surface O bonded to 2 Hf, and to Co of the species", "atoms_like_it_with_itself": 1, "bond_lengths_ang": {"Hf": [2.08, 2.09], "species Co": [1.99]}, "height_over_the_clean_face's_outermost_heavy_atom_ang": 0.1, "binding_energy_eV": {"r²SCAN": 534.9, "HSE06": 534.88, "PBEsol": 535.1}, "shifts": [{"from": "the substrate's own line", "eV": {"r²SCAN": -0.58, "HSE06": -0.61, "PBEsol": -0.56}, "initial-state_part_in_r²SCAN_eV": -0.38, "final-state_part_in_r²SCAN_eV": -0.2}], "in_r²SCAN": {"bader_charge_without_and_with_the_hole_e": [-1.23, -0.78], "correction_for_the_hole's_images_already_included_eV": 2.59}}], "agreement_of_the_functionals": {"shifts_whose_sign_they_agree_on": 9, "shifts_whose_sign_they_disagree_on": 2, "other_shifts_within_0.1_eV_of_zero_in_one_or_more": 3, "their_mean_span": "0.25 eV, or 23% of the shifts' mean size"}, "clean_face's_top_atoms'_binding_energies_in_r²SCAN_eV": ["O bonded to 2 Hf, 0.0 Å deep: 534.35", "Hf bonded to 6 O, 1.4 Å deep: 21.67", "O bonded to 3 Hf, 0.5 Å deep: 535.17", "Hf bonded to 7 O, 1.4 Å deep: 21.33", "O bonded to 4 Hf, 2.2 Å deep: 535.37", "O bonded to 3 Hf, 1.0 Å deep: 535.04", "O bonded to 3 Hf, 2.5 Å deep: 535.28"], "structure": {"about": "In Å, with z along the outward normal. The atoms with lines are numbered, and the rest of the species and the slab's nearest atoms follow.", "cell_ang": [[11.87, 0.0, 0.0], [-4.945, 11.033, 0.0], [0.0, 0.0, 25.0]], "atoms": ["Co1 0.00 0.00 0.00", "O2 0.99 2.59 -1.14", "O3 -3.02 0.35 -0.47", "C4 0.67 1.88 -0.17", "Co5 -1.15 1.87 1.06", "O6 2.78 -0.69 0.35", "C7 -0.72 -1.62 0.39", "C8 -2.11 0.74 0.15", "C9 0.95 2.05 1.23", "Hf10 -2.18 0.51 -2.87", "O11 -0.52 -0.29 -1.90", "C 3.22 2.92 1.41", "C 1.77 3.14 1.88", "C 1.69 3.02 3.40", "C 1.30 4.52 1.44", "C 0.39 0.84 1.73", "O -1.14 -2.66 0.56", "C 1.69 -0.45 0.07", "C -1.95 1.97 2.63", "O -2.49 2.05 3.64", "C -1.57 3.29 0.14", "O -1.78 4.16 -0.59", "H 3.87 3.69 1.82", "H 3.29 2.96 0.32", "H 3.60 1.94 1.73", "H 2.07 2.06 3.75", "H 2.30 3.81 3.86", "H 0.67 3.14 3.75", "H 1.30 4.63 0.35", "H 0.28 4.72 1.80", "H 1.96 5.29 1.85", "H 0.52 0.42 2.72", "O -1.22 -0.37 -4.40", "O -0.93 2.13 -3.08", "Hf 0.51 -1.23 -3.45", "Hf 1.07 2.68 -3.28", "O -3.95 0.56 -4.11", "O -3.29 2.38 -2.43", "O -3.32 -1.44 -2.54", "Hf -2.09 3.92 -3.13", "O 3.11 2.24 -2.64", "O 2.33 -1.31 -2.41", "O -0.70 -2.85 -3.00", "O -2.69 6.04 -2.53", "O -0.09 4.48 -3.14", "O 1.48 0.70 -3.89", "O -6.19 3.30 -1.96", "Hf -5.19 -1.01 -3.41", "O -6.88 -4.09 -1.96", "Hf -7.72 4.16 -2.88", "O -8.87 6.05 -2.41", "O 2.27 4.24 -4.07", "Hf -5.13 2.48 -3.40"]}, "run_times": ["the ground state of a slab in VASP, in PBEsol and then r²SCAN and then HSE06, with its answer to a field (138 atoms): 4,429 s on 16 vCPUs (AMD EPYC).", "a core hole of a slab in VASP, in PBEsol and then r²SCAN and then HSE06, 11 runs (138 atoms): 2,228 to 5,762 s each on 16 vCPUs (AMD EPYC, Intel Xeon)."]}